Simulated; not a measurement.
{"formula": "Zr2IrSi2", "space_group": "P4/mbm", "property": "orbital make-up of the electronic states", "method": {"name": "r²SCAN, with Löwdin's projections of the states", "program": "our DFT code", "known_error": "In our tests on 61 crystals, our DFT code and VASP agreed within 0.05 eV on a centre and 1 point on a share nine times in ten, but another choice of orbitals often changes a share by 10 to 60% of itself, and typically moves a centre by 0.1 eV, or by 0.3 for an early metal's d and 0.7 for a metal's p."}, "notes": ["Our DFT code projects the states on free atoms' orbitals, made orthogonal by Löwdin's method, and our own script averages over energy, so counts and shares are approximate.", "A shell's centre is the mean energy of the middle 80% of its filled states, over all its element's atoms, and its marks are the means around their 10% and 90% points. Its count includes its share of the bonds, so a formally empty shell has one too.", "Energies are from the Fermi level, and states are counted down to −12 eV, or −17 for Zr 4d and Si 3p. A shell may have gaps between its marks, so its centre is a mean and needn't be a level. Weight in a distant band can pull a mark far out, and the centre too.", "Densities of states are of both spins, and are converged to about 5%, except beside narrow peaks and in dips. Those at the Fermi level are averaged over about 0.1 eV, so beside a steep edge they take in its tail.", "The rest of the states lies in shells that aren't named, such as most elements' outer s, or in no orbital, as between the atoms. Most metals' empty p shells aren't projected on, so their neighbours' counts and shares take in part of that weight.", "These states are calculated without spin–orbit coupling, which would split Ir 5d."], "structure": {"cell": {"a": 6.262, "c": 4.238}, "sites": [["Zr", "4g", 0.1689, 0.6689, 0], ["Ir", "2b", 0, 0, 0.5], ["Si", "4h", 0.3646, 0.8646, 0.5]], "relaxed_in": "r²SCAN", "starting_structure": "a calculated one from the Alexandria database"}, "values": {"filled_shells": {"Zr 4d": {"electrons_per_atom": 3.1, "centre_eV": -2.67, "lower_mark_eV": -6.7, "upper_mark_eV": -0.6}, "Ir 5d": {"electrons_per_atom": 8.0, "centre_eV": -3.54, "lower_mark_eV": -5.8, "upper_mark_eV": -1.7}, "Si 3p": {"electrons_per_atom": 2.9, "centre_eV": -4.13, "lower_mark_eV": -7.4, "upper_mark_eV": -1.8}}, "states_at_the_fermi_level_per_eV_per_atom": 0.45, "mean_states_per_eV_per_atom_in_ranges_from_the_fermi_level": {"−1.5 to 0 eV": 0.43, "−0.3 to 0 eV": 0.38, "0 to 0.3 eV": 0.42, "0 to 1.5 eV": 0.52}, "shares_at_the_fermi_level_percent": {"Zr 4d": 65, "Ir 5d": 19, "Si 3p": 8, "the rest": 9}, "states_at_the_fermi_level_per_eV_per_atom_of_its_element": {"Zr 4d": 0.73, "Ir 5d": 0.42, "Si 3p": 0.086}}, "ground_state": {"method": "r²SCAN", "program": "our DFT code", "energy_above_hull_meV_per_atom": 13, "magnetic_order": "none"}, "notes_on_the_results": {"notes": ["Within 1.5 eV of the Fermi level the density of states, per eV and atom and averaged over about 0.1 eV, is highest (0.87) at +0.85 eV. Within 1.5 eV of the Fermi level it is lowest (0.20) at −0.50 eV."]}, "run_times": {"this_property": ["Our DFT code, r²SCAN single point with density of states (10 atoms, 324 k-points, 1,936-point k-mesh for the density of states): 13 s on 16 vCPUs (AMD EPYC)."]}}